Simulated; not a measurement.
{"formula": "Y3Ag4Zn4", "space_group": "Immm", "property": "plasma frequency and Fermi velocity", "method": {"name": "r²SCAN", "program": "The DFT code and BoltzTraP2 26.3.1", "known_error": "In our tests on 28 metals, its plasma frequencies missed the measured ones by 13% in the median and were mostly too high, most of all in the magnets Fe and FeSn, at 1.7 and 2.6 times the measured."}, "notes": ["BoltzTraP2 interpolated the bands from 438 irreducible k-points. The sums over the Fermi surface are at 300 K, without spin–orbit coupling. The plasma frequency is Drude's, unscreened. All electrons are taken to have one mean free path λ, which isn't calculated. Correlations that make electrons heavier are left out."], "values": {"plasma_frequency_eV": 4.71, "rms_fermi_velocity_1e5_m_per_s": 5.32, "resistivity_times_mean_free_path_1e-16_ohm_m2": 12.7, "lowest_plasma_frequency_eV": 4.38, "highest_plasma_frequency_eV": 4.91, "resistivity_times_mean_free_path_along_best_axis_1e-16_ohm_m2": 11.1, "resistivity_times_mean_free_path_along_worst_axis_1e-16_ohm_m2": 17.5}, "structure": {"cell": {"a": 3.583, "b": 4.516, "c": 27.447}, "sites": [["Y", "2a", 0, 0, 0], ["Y", "4j", 0.5, 0, 0.3583], ["Ag", "4i", 0, 0, 0.2602], ["Ag", "4j", 0.5, 0, 0.0937], ["Zn", "4i", 0, 0, 0.4542], ["Zn", "4j", 0.5, 0, 0.1881]], "relaxed_in": "r²SCAN", "starting_structure": "a calculated one from the Alexandria database"}, "ground_state": {"method": "r²SCAN", "program": "dft", "energy_above_hull_meV_per_atom": 64, "magnetic_order": "none"}, "notes_on_the_results": {"notes": ["The plasma frequency is 4.91 eV along a, 4.82 along b and 4.38 along c, with a root mean square of 4.71. On their own k-mesh, these sums have 0.60 states per eV and atom at the Fermi level.", "The resistivity times λ is 11.1 × 10⁻¹⁶ Ω m² along a, 11.2 along b and 17.5 along c, with a harmonic mean of 12.7."]}, "run_times": {"this_property": ["r²SCAN single point with band energies, 5 runs (11 atoms, 256 k-points): from 10 s (bands at 70 k-points) to 23 s (bands at 320 k-points) on 16 vCPUs, summing to 92 s.", "BoltzTraP2, band interpolation and Boltzmann transport, 3 runs (11 atoms, 12 bands): from 6 s (70 irreducible k-points) to 8 s (438 irreducible k-points) on 4 vCPUs (AMD EPYC), summing to 21 s.", "Together these used 26 vCPU-minutes."]}}